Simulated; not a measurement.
{"formula": "Na2Sr7Al6F34", "space_group": "C2/m", "property": "large polarons", "method": {"name": "r²SCAN, by Fröhlich's model and Feynman's solution of it, from the band masses, the Born charges and the vibrations at Γ", "program": "dft", "known_error": "In our tests on six simple semiconductors and halides, the electrons' coupling lay within 20% of the value that follows from measurements in five (listed by Devreese, arXiv:cond-mat/0004497) and was half of it in CuCl (whose measured phonon we took from memory), and holes, edges of d or f bands and compounds of Pb, Bi or Po weren't tested."}, "notes": ["Masses are in electron masses, at the polar phonons' energy from each band edge, and α is the Fröhlich coupling. The model leaves out short-range forces, which can trap a carrier whatever its α.", "Here k is in the reciprocal vectors of the cell that is given.", "The remaining notes are on the crystal's structure and ground state.", "The gap of a halide in r²SCAN is typically 25 to 35% too narrow, by our tests."], "caution": "Some of these results are doubtful; see the notes after them.", "values": {"electron_frohlich_coupling": null, "electron_polaron_binding_meV": null, "electron_polaron_mass_m_e": null, "hole_frohlich_coupling": null, "hole_polaron_binding_meV": null, "hole_polaron_mass_m_e": null, "mean_longitudinal_polar_phonon_meV": null}, "structure": {"cell": {"a": 16.051, "b": 10.803, "c": 7.238, "beta": 101.16}, "sites": [["Na", "2a", 0, 0, 0], ["Na", "2c", 0, 0, 0.5], ["Sr", "2b", 0, 0.5, 0], ["Sr", "4i", 0.2387, 0, 0.8744], ["Sr", "8j", 0.1452, 0.1993, 0.302], ["Al", "4i", 0.3304, 0, 0.4552], ["Al", "8j", 0.1102, 0.2572, 0.7994], ["F", "4i", 0.0767, 0, 0.2807], ["F", "4i", 0.254, 0, 0.2346], ["F", "4i", 0.3966, 0, 0.6847], ["F", "8j", 0, 0.2804, 0.797], ["F", "8j", 0.0944, 0.1486, 0.6092], ["F", "8j", 0.1062, 0.3826, 0.6278], ["F", "8j", 0.1157, 0.1297, 0.9647], ["F", "8j", 0.1311, 0.3678, 0.9954], ["F", "8j", 0.2221, 0.2404, 0.8122], ["F", "8j", 0.2326, 0.383, 0.4583]], "relaxed_in": "r²SCAN", "starting_structure": "a measured one from the Crystallography Open Database"}, "ground_state": {"method": "r²SCAN", "program": "dft", "energy_above_hull_meV_per_atom": 0, "magnetic_order": "none"}, "notes_on_the_results": {"notes": ["A polar vibration is so soft that the coupling depends on small errors in the forces. The lowest polar one lies at 22 cm⁻¹, and its kinetic energy is 74% F and 22% Sr. Adding (2.5 meV)² to the square of each vibration's energy changes the coupling by more than our limit of 8%.", "ε∞ is 2.08 and ε₀ is too large to be sure of, and 1/ε∞ − 1/ε₀, as a mean over directions, is 0.387. The longitudinal polar modes that screen most lie between 12 and 87 meV. One mean stands for them only roughly. Of all this, only ε∞ counts as a value.", "Electrons, at Γ: the conductivity mass is 0.54, and α uses ⟨√m⟩² = 0.54. Summed over the polar modes, α is 6.16, and with a mean phonon of 36 meV the length √(ħ/2mω) is 14.1 Å. The polaron is bound by 247 meV, and its mass is 4.1. The polaron's binding and mass are unsure, since so strongly coupled a carrier may well trap itself and hop, which a large polaron's model doesn't describe. None of these numbers for the electrons counts as a value, since they rest on that soft vibration.", "Holes, at the zone-boundary point k = (1, 0, 0): the conductivity mass is 9.1, and α uses ⟨√m⟩² = 18. Summed over the polar modes, α is 35.53, and with a mean phonon of 35 meV the length √(ħ/2mω) is 2.5 Å. The polaron is bound by 4830 meV, and its mass is 500000. With the band's anisotropy, the coupling is taken to add to the polaron's mass as α = 40.96 would in a round band. By direction and band, the masses run from about 5.9 to 34 or more, so one mass stands for them only roughly. The polaron's binding and mass are unsure, since so strongly coupled a carrier may well trap itself and hop, which a large polaron's model doesn't describe. None of these numbers for the holes counts as a value, since they rest on that soft vibration.", "The lowest vibration at Γ, at 22 cm⁻¹, is too near zero to tell whether the crystal would distort."]}, "run_times": {"this_property": ["r²SCAN DFPT Γ-point phonons, permittivity and Born charges with their ground state (49 atoms, 18 k-points, further k-points of its own for the field's response): 4.5 min on 16 vCPUs (Intel Xeon).", "r²SCAN single point with band energies, 2 runs (49 atoms, 18 k-points, bands at 105 k-points): 64 s to 1.8 min each on 16 vCPUs (Intel Xeon).", "Together these used 2.0 vCPU-hours."]}}